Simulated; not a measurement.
{"formula": "CaS", "space_group": "Fm-3m", "property": "large polarons", "method": {"name": "r²SCAN, by Fröhlich's model and Feynman's solution of it, from the band masses, the Born charges and the vibrations at Γ", "program": "dft", "known_error": "In our tests on six simple semiconductors and halides, the electrons' coupling lay within 20% of the value that follows from measurements in five (listed by Devreese, arXiv:cond-mat/0004497) and was half of it in CuCl (whose measured phonon we took from memory), and holes, edges of d or f bands and compounds of Pb, Bi or Po weren't tested."}, "notes": ["Masses are in electron masses, at the polar phonons' energy from each band edge, and α is the Fröhlich coupling. The model leaves out short-range forces, which can trap a carrier whatever its α.", "The remaining notes are on the crystal's structure and ground state.", "The gap in r²SCAN is typically 20 to 30% too narrow, by our tests."], "structure": {"cell": {"a": 5.696}, "sites": [["Ca", "4a", 0, 0, 0], ["S", "4b", 0.5, 0.5, 0.5]], "relaxed_in": "r²SCAN", "starting_structure": "a measured one from the Crystallography Open Database"}, "values": {"electron_frohlich_coupling": 1.52, "electron_polaron_binding_meV": 67, "electron_polaron_mass_m_e": 0.58, "hole_frohlich_coupling": 1.89, "hole_polaron_binding_meV": 84, "hole_polaron_mass_m_e": 1.2, "mean_longitudinal_polar_phonon_meV": 43}, "ground_state": {"method": "r²SCAN", "program": "dft", "energy_above_hull_meV_per_atom": 0, "magnetic_order": "none"}, "notes_on_the_results": {"notes": ["ε∞ is 4.59 and ε₀ is 10.8, and 1/ε∞ − 1/ε₀, as a mean over directions, is 0.125. The longitudinal polar modes that screen most lie at about 43 meV.", "Electrons, at X: the conductivity mass is 0.42, and α uses ⟨√m⟩² = 0.47. Summed over the polar modes, α is 1.52, and with a mean phonon of 43 meV the length √(ħ/2mω) is 13.7 Å. The polaron is bound by 67.4 meV, and its mass is 0.58. With the band's anisotropy, the coupling is taken to add to the polaron's mass as α = 1.71 would in a round band. By direction and band, the masses run from about 0.31 to 1.3 or more, so one mass stands for them only roughly.", "Holes, at Γ: the conductivity mass is 0.85, and α uses ⟨√m⟩² = 0.72, over 3 bands. Summed over the polar modes, α is 1.89, and with a mean phonon of 43 meV the length √(ħ/2mω) is 11.0 Å. The polaron is bound by 84.2 meV, and its mass is 1.2. The bands' mixing, which is left out, would make the polaron heavier. By direction and band, the masses run from about 0.25 to 1.3 or more, so one mass stands for them only roughly."]}, "run_times": {"this_property": ["r²SCAN DFPT Γ-point phonons, permittivity and Born charges with their ground state (2 atoms, 6×6×6 k-mesh, 6×6×6 k-mesh for the field's response in a reduced basis): 20 s on 4 vCPUs (Intel Xeon).", "r²SCAN single point with band energies, 2 runs (2 atoms, 6×6×6 k-mesh): 1 s (bands at 49 k-points) and 2 s (bands at 56 k-points) on 4 vCPUs (AMD EPYC).", "Together these used 92 vCPU-seconds."]}}